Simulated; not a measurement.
{"series": "The residual resistivity of MoSi2 (C11b) with Si on sites of Mo", "what_changes": "their number", "about": "These values are gathered from the members' own records, and the series may have further members that aren't given here. A pair of members is compared in the methods that have both. The methods disagree on it if two put it in opposite orders, each by more than any stated margin, and it's otherwise too close to tell if one is within that margin. Signs are counted likewise. A percentage is null where the mean size is within the margin. Agreement between methods doesn't show that they're right.", "quantities": [{"quantity": "the residual resistivity, in µΩ·cm", "methods_and_checks": ["The Kubo–Greenwood formula on plane-wave DFT in VASP, with our own extrapolation from an added scattering rate η to none, in three random supercells of about 200 sites, with their atoms at rest after relaxations by a learned potential and then PBEsol. The cells' scatter leaves a value unsure by several per cent or more, in all the methods alike, so close members' order is unsure. We didn't calculate whether a crystal would hold so much disorder. We compared about 680 of our results with about 3 defects for each 100 sites, in PBEsol, with the dilute limit by another method and program, which they needn't match exactly. In hosts with ample carriers, about 530 defects with no spin gave a median of 0.99 times that limit, with four fifths between 0.78 and 1.22 times, and all between 0.3 and 2.5. Another 70 weak scatterers, whose limit is under 5 µΩ·cm, gave 0.8 to 2.3 times, and 34 that were run with spin 0.2 to 1.9. In semimetals and other hosts with few carriers, 46 gave 0.1 to 3.3 times. That leaves out the cases that we call unresolved and ten whose guests lay in another place, and no larger amount was compared. The functionals share these errors, so their spread is no bound on them. This method narrowly passed its lab check on crystals. r²SCAN (or PBEsol, for three with moments) was off by a factor of 1.32 on average, where our limit for passing is 1.35, against the measured residual resistivities of 21 crystals with 2 to 26% of vacancies or solutes. It gave 0.6 to 1.3 times the measured value, but 3.5 times for one nitride whose perfect crystal is unstable. It put in the right order all ten pairs that differ only in amount, and whose measured values differ by over 20%. None had interstitials or exchanged atoms, and none was of NiAl, TiN, Ru, Mo, Rh or Ir."], "members": [{"member": "3.2 for each 100 of all its sites, which is 10% of its Mo sites", "note": "Above about 300 µΩ·cm, localisation and the functionals' too small gaps matter, so the true value may be far higher. The perfect crystal has few or slow carriers, which so few k-points sample poorly, so with few or weak defects the value may be off severalfold.", "r²SCAN": 320.0, "PBEsol": 308.0, "LDA": 306.0}, {"member": "5.8 for each 100 of all its sites, which is 17% of its Mo sites", "note": "Above about 300 µΩ·cm, localisation and the functionals' too small gaps matter, so the true value may be far higher. The perfect crystal has few or slow carriers, which so few k-points sample poorly, so with few or weak defects the value may be off severalfold.", "r²SCAN": 341.0, "PBEsol": 320.0, "LDA": 316.0}, {"member": "12.2 for each 100 of all its sites, which is 37% of its Mo sites", "note": "The perfect crystal has few or slow carriers, which so few k-points sample poorly, so with few or weak defects the value may be off severalfold. In the relaxation up to 16% of a cell's atoms on sites moved by over 0.6 Å, so the lattice has partly rebuilt itself, and the name says only how it began.", "r²SCAN": 213.0, "PBEsol": 199.0, "LDA": 198.0}], "agreement": {"margin": 2.0, "all methods": {"on_each_member's_sign": {"agree": 3, "disagree": 0}, "on_each_pair's_order": {"agree": 3, "disagree": 0}}, "PBEsol against r²SCAN": {"on_each_member's_sign": {"agree": 3, "disagree": 0}, "on_each_pair's_order": {"agree": 3, "disagree": 0}, "mean_difference": -15.7, "mean_absolute_difference_as_percent_of_the_mean_size": 5.4, "mean_absolute_difference_in_changes_between_members_as_percent_of_their_mean_size": 7.0}, "LDA against r²SCAN": {"on_each_member's_sign": {"agree": 3, "disagree": 0}, "on_each_pair's_order": {"agree": 3, "disagree": 0}, "mean_difference": -18.0, "mean_absolute_difference_as_percent_of_the_mean_size": 6.2, "mean_absolute_difference_in_changes_between_members_as_percent_of_their_mean_size": 8.6}}}]}